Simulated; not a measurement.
{"formula": "Zn3TeSe2", "space_group": "Cc", "property": "second-order optical susceptibility", "method": {"name": "r²SCAN perturbation theory to third order, for the electrons at low frequency with the ions held, on the structure from r²SCAN+rVV10", "program": "The DFT code, with our own scripts for the figures over directions", "known_error": "In our tests on 17 crystals with gaps over 1.5 eV in r²SCAN, a main entry was typically 15% from the one measured with infrared light and at worst 3 times it, in NaNO₂, and small entries were far rougher."}, "notes": ["The response has local fields but no excitons, and keeps r²SCAN's own gap, which is about 1.8 eV on its k-mesh, though a mesh can miss the band edges.", "d is half of χ⁽²⁾, in Voigt's notation with x along a, y along b and z normal to both. Symmetry, and Kleinman's at low frequency, gives the entries that aren't listed, and all change sign in the inverted crystal.", "A powder's d is Kurtz and Perry's root mean square over orientations, which ignores phase matching. The largest d is a size, without its sign.", "The values leave out spin–orbit coupling.", "The remaining notes are on the crystal's structure and ground state.", "The gap in r²SCAN+rVV10 is typically 20 to 30% too narrow, by our tests.", "With spin–orbit coupling a gap in r²SCAN+rVV10 is usually too narrow, so it needn't be nearer the real one than the gap without."], "structure": {"cell": {"a": 7.088, "b": 12.278, "c": 7.086, "beta": 109.43}, "sites": [["Zn", "4a", 0, 0.0824, 0], ["Zn", "4a", 0.0215, 0.2409, 0.5016], ["Zn", "4a", 0.0264, 0.4066, 0.0202], ["Te", "4a", 0.3911, 0.0853, 0.1315], ["Se", "4a", 0.39, 0.2541, 0.6326], ["Se", "4a", 0.3912, 0.4172, 0.1319]], "relaxed_in": "r²SCAN+rVV10", "starting_structure": "a calculated one from the Alexandria database"}, "values": {"powder_d_pm_per_V": 25.7, "largest_d_with_pump_and_harmonic_polarised_alike_pm_per_V": 35.3, "light_polarised_for_that_d": "at θ = 71° from z and φ = 120° from x", "d_pm_per_V": {"d33": -35.1, "d12": -25.0, "d11": 24.3, "d32": 17.7, "d31": 17.3, "d13": -0.04}, "refractive_indices_for_light_polarised": {"at θ = 52° from z and φ = 0° from x": 2.632, "along b": 2.633, "at θ = 38° from z and φ = 180° from x": 2.638}, "miller_ratio_pm_per_V": 0.122}, "ground_state": {"method": "r²SCAN+rVV10", "program": "dft", "energy_above_hull_meV_per_atom": 14, "magnetic_order": "none"}, "notes_on_the_results": {"notes": ["Miller's ratio is the powder's d over the cube of the mean linear susceptibility. The run bounds its own numerical error at 0.01 pm/V in an entry of d."]}, "run_times": {"this_property": ["r²SCAN DFPT Raman tensors and χ⁽²⁾ with their ground state (12 atoms, 4×4×4 k-mesh, 7×7×7 k-mesh for the density and further k-points of its own for the field's response): 17 min on 16 vCPUs (AMD EPYC)."]}}